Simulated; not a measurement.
{"formula": "BiInF6", "space_group": "R-3", "property": "lattice thermal conductivity", "of": {"temperature_K": 300}, "method": {"name": "harmonic phonons by finite displacements in r²SCAN", "program": "Our DFT code for the forces and phonopy 4.13 for the interpolation, with our own scripts for the force constants and sums", "known_error": "In our tests of r²SCAN, 11 of 136 crystals with a measured structure had an imaginary mode, and in 7 crystals whose lowest mode was at 20i to 73i cm⁻¹, VASP's lay within 9 cm⁻¹ of it."}, "notes": ["Wavevectors q are in the reciprocal axes of the conventional cell.", "The vibrations are calculated without spin–orbit coupling, which can shift them with such heavy atoms.", "The remaining notes are on the crystal's structure and ground state.", "Without spin–orbit coupling, the gap in r²SCAN of a compound of Pb, Bi or Po can be far wider than the real one, as it is in PbTe and Bi₂Te₃.", "With spin–orbit coupling a gap in r²SCAN is usually too narrow, so it needn't be nearer the real one than the gap without."], "structure": {"cell": {"a": 5.523, "c": 15.387}, "sites": [["Bi", "3a", 0, 0, 0], ["In", "3b", 0, 0, 0.5], ["F", "18f", 0.0174, 0.3759, 0.2464]], "relaxed_in": "r²SCAN", "starting_structure": "a calculated one from the Alexandria database"}, "values": {"conductivity_W_per_m_K": null}, "ground_state": {"method": "r²SCAN", "program": "our DFT code", "energy_above_hull_meV_per_atom": 52, "magnetic_order": "none"}, "notes_on_the_results": {"notes": ["No conductivity was calculated, since the Boltzmann equation needs every phonon to be real.", "There are imaginary modes at 1 of the 8 wavevectors that were calculated. The lowest calculated mode is 16i cm⁻¹ at q = (0, 1/2, 1). It has 43% of its kinetic energy on Bi, 31% on In and 26% on F. So the crystal would probably distort at 0 K, unless zero-point motion prevents it. Heat can make such a structure stable, which harmonic phonons can't show."]}, "run_times": {"this_property": ["Our DFT code, r²SCAN single point, 91 runs: from 6 s (8 atoms, 4×4×4 k-mesh) to 43 s (32 atoms, 16 k-points) on 4 vCPUs (AMD EPYC), summing to 38 min.", "Our DFT code, r²SCAN DFPT permittivity and Born charges with their ground state (8 atoms, 4×4×4 k-mesh, further k-points of its own for the field's response): 13 s on 4 vCPUs (AMD EPYC).", "phonopy, phonon spectrum and thermal properties from given force constants (8 atoms): 4 s on 4 vCPUs (AMD EPYC).", "phonopy, phonon density of states from given force constants (8 atoms): 2 s on 4 vCPUs (AMD EPYC).", "Together these used 2.6 vCPU-hours."]}}